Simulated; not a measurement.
{"formula": "Hf2Mo3Si4", "space_group": "P2_1/c", "property": "Bader charges", "method": {"name": "r²SCAN, with Bader's analysis of the density", "program": "our DFT code", "known_error": "In our tests on over 100 crystals, our DFT code's and VASP's mean charges of an element differed by 0.01 e in the median, and by about 0.3 e at most, in perchlorates, where our DFT code's match a calculation with all the electrons."}, "notes": ["Sites are numbered by element in the order of the structure's list, and are given only where an element's atoms differ by 0.05 e or more.", "A Bader charge is not an oxidation state: in a salt it's usually smaller, and in an alloy it also counts how the atoms share the space.", "Our own script averages the atoms' charges, and gives any maximum of the density on a bond between two like atoms of a non-metal or metalloid to those atoms.", "Electrons between the atoms, as in an electride, count as an atom's unless the density has a maximum there.", "The values leave out spin–orbit coupling."], "caution": "The crystal's structure or ground state is in some doubt; see the notes after the results.", "values": {"mean_charges_e": {"Hf": 1.53, "Mo": 0.14, "Si": -0.87}, "charges_of_unlike_sites_e": {"Mo1": 0.21, "Mo2": 0.1, "Si1": -0.82, "Si2": -0.92}, "mean_basin_volumes_Å3": {"Hf": 13.7, "Mo": 15.6, "Si": 16.0}}, "structure": {"cell": {"a": 6.683, "b": 6.708, "c": 6.54, "beta": 109.23}, "sites": [["Hf", "4e", 0.307, 0.1695, 0.4368], ["Mo", "2a", 0, 0, 0], ["Mo", "4e", 0.2594, 0.6638, 0.2498], ["Si", "4e", 0.0007, 0.6314, 0.869], ["Si", "4e", 0.4158, 0.5413, 0.6386]], "relaxed_in": "r²SCAN", "starting_structure": "a calculated one from the Alexandria database"}, "ground_state": {"method": "r²SCAN", "program": "our DFT code", "energy_above_hull_meV_per_atom": 14, "magnetic_order": "none"}, "notes_on_the_results": {"notes": ["The remaining notes are on the crystal's structure and ground state.", "The crystal lies 14 meV per atom above another structure of this formula, one from the Materials Project in space group Pnma."]}, "run_times": {"this_property": ["Our DFT code, r²SCAN single point with Bader charges (18 atoms, 336 k-points): 51 s on 16 vCPUs (Intel Xeon)."]}}